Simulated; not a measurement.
{"material": "monolayer MoS₂ on Pb(111)", "family": "contacts to monolayer semiconductors", "design": {"channel": "MoS2", "contact": "Pb", "face": null}, "system": "monolayer MoS₂ on Pb(111)", "channel": "MoS₂", "contact": "Pb", "contact_structure": "fcc", "contact_face": "(111)", "method": "One unstrained sheet on a slab of the contact, relaxed in r²SCAN+rVV10 by our DFT code, with 0.1 eV of Gaussian smearing, from a structure that the learned potential PET-MAD had chosen and relaxed. The free sheet's HSE06 band edges, with spin–orbit shifts from r²SCAN in VASP, are placed by the electrostatic potential at the sheet's innermost atoms. The values are the cells' weighted mean.", "check_against_measurements": {"summary": "Against published spectra of 18 monolayers on clean conductors (such as those of Bruix et al.), hole barriers were 0.20 eV off (root mean square, and 0.64 at worst), and the change from one channel to another 0.13 eV off, while three monolayer transistors' electron barriers (Xing et al. and Liu et al.) were 0.16 to 0.63 eV under the calculated ones. The change from one contact to another is much less sure: in those spectra it was 0.23 eV off, no better than predicting no change (0.20), and in devices, mostly of thicker flakes that were calculated as one sheet, it was 0.34 eV off against 0.42, a gain that rests on one laboratory's series, with only 5 of 14 large calculated changes measured at half their size or more. One more measured contact gave no result, as its relaxation didn't settle. A later comparison, with one spectrum each of MoSSe, WSSe, PtTe₂, phosphorene, arsenene and PbI₂ (such as that of Sakano et al.), was worse: their hole barriers were 0.38 eV off (0.73 for phosphorene), and a change of channel 0.41 eV, against 0.73 for predicting none. Beyond those, only the dichalcogenides of Mo and W, PtSe₂, InSe and GaSe were compared. The other properties, the metallic compounds and most of the other contacts weren't.", "properties": {"electron barrier": {"bar": "missed, with an error of 0.23 eV in a change of contact in spectra, against 0.20 for predicting no change, though it met the bar in devices and, over all the spectra, for a change of channel", "least_change_taken_as_resolved": "0.45 eV"}, "hole barrier": {"bar": "missed, with an error of 0.23 eV in a change of contact in spectra, against 0.20 for predicting no change, though it met the bar in devices and, over all the spectra, for a change of channel", "least_change_taken_as_resolved": "0.45 eV"}}, "failed": {"a barrier's change between two contacts, against spectra": "an error in a change of 0.23 eV, against a bar of 0.40 and 0.20 for predicting no change, though it beat that against devices"}}, "limits": "This is an ideal, clean and static contact to an undoped sheet, unlike a metal that is evaporated straight onto one. The free sheet's edges are moved rigidly, which leaves out the contact's screening of the gap and the mixing of their states. Barriers read from transistors can be far lower. Only pure Fe, Co and Ni have spin, and no charge density wave is looked for. The sheet can shift one thin slab's work function by up to about 0.3 eV.", "definitions": "The electron barrier is the sheet's conduction edge less the Fermi level, and the hole barrier the Fermi level less its valence edge. The spacing is between the two facing planes of atoms. The work of separation parts the two without letting either relax.", "free_sheet": {"structure": "2H", "lattice_A": [3.172, 3.172], "ionisation_energy_eV": 6.305, "electron_affinity_eV": 4.228}, "values": {"electron_barrier_eV": 0.297, "hole_barrier_eV": 1.781, "work_function_of_slab_underside_eV": 3.85, "vacuum_level_change_on_adding_sheet_eV": 0.69, "rigid_work_of_separation_J_per_m2": 0.448, "spacing_between_outer_planes_A": 3.227}, "cells": [{"contact_thickness": "4 planes", "contact_strains": [0.0047, 0.0047], "area_A2": 139.44, "weight": 0.5, "values": {"electron_barrier_eV": 0.357, "hole_barrier_eV": 1.721, "work_function_of_slab_underside_eV": 3.992, "vacuum_level_change_on_adding_sheet_eV": 0.609, "rigid_work_of_separation_J_per_m2": 0.415, "spacing_between_outer_planes_A": 3.274}, "largest_force_eV_per_A": 0.01, "structure_from_learned_potential": {"cell_A": [[12.689, 0.0, 0.0], [-6.345, 10.989, 0.0], [0.0, 0.0, 29.02]], "symbols": ["Mo", "S", "S", "Mo", "S", "S", "Mo", "S", "S", "Mo", "S", "S", "Mo", "S", "S", "Mo", "S", "S", "Mo", "S", "S", "Mo", "S", "S", "Mo", "S", "S", "Mo", "S", "S", "Mo", "S", "S", "Mo", "S", "S", "Mo", "S", "S", "Mo", "S", "S", "Mo", "S", "S", "Mo", "S", "S", "Pb", "Pb", "Pb", "Pb", "Pb", "Pb", "Pb", "Pb", "Pb", "Pb", "Pb", "Pb", "Pb", "Pb", "Pb", "Pb", "Pb", "Pb", "Pb", "Pb", "Pb", "Pb", "Pb", "Pb", "Pb", "Pb", "Pb", "Pb", "Pb", "Pb", "Pb", "Pb", "Pb", "Pb", "Pb", "Pb", "Pb", "Pb", "Pb", "Pb", "Pb", "Pb", "Pb", "Pb", "Pb", "Pb", "Pb", "Pb", "Pb", "Pb", "Pb", "Pb"], "positions_A": [[7.518, 5.954, 20.458], [7.515, 7.784, 22.017], [7.518, 7.784, 18.904], [5.929, 8.697, 20.457], [5.93, 10.531, 22.015], [5.931, 10.529, 18.908], [4.345, 11.448, 20.458], [4.346, 13.28, 22.015], [4.35, 13.282, 18.909], [2.76, 14.198, 20.457], [2.758, 16.027, 22.017], [2.764, 16.03, 18.904], [10.691, 5.954, 20.459], [10.689, 7.786, 22.02], [10.69, 7.787, 18.905], [9.102, 8.7, 20.46], [9.102, 10.533, 22.017], [9.104, 10.531, 18.903], [7.518, 11.446, 20.457], [7.518, 13.28, 22.015], [7.522, 13.278, 18.904], [5.935, 14.196, 20.457], [5.932, 16.027, 22.016], [5.935, 16.029, 18.902], [13.862, 5.954, 20.456], [13.861, 7.785, 22.016], [13.859, 7.788, 18.903], [12.274, 8.702, 20.459], [12.274, 10.535, 22.017], [12.273, 10.536, 18.904], [10.688, 11.448, 20.458], [10.689, 13.282, 22.016], [10.691, 13.282, 18.902], [9.104, 14.195, 20.456], [9.103, 16.027, 22.016], [9.104, 16.026, 18.902], [17.033, 5.952, 20.456], [17.031, 7.784, 22.015], [17.031, 7.784, 18.904], [15.445, 8.699, 20.456], [15.446, 10.533, 22.015], [15.446, 10.536, 18.91], [13.858, 11.451, 20.457], [13.861, 13.282, 22.015], [13.863, 13.286, 18.905], [12.275, 14.197, 20.456], [12.274, 16.027, 22.016], [12.276, 16.029, 18.902], [0.003, -0.013, 15.56], [3.413, 0.831, 15.536], [0.979, 3.369, 15.55], [-1.445, 5.914, 15.537], [-3.903, 8.43, 15.536], [6.839, 1.68, 15.551], [4.396, 4.218, 15.538], [1.958, 6.761, 15.543], [-0.488, 9.301, 15.539], [10.258, 2.527, 15.567], [7.822, 5.052, 15.539], [5.377, 7.597, 15.547], [2.934, 10.134, 15.572], [4.88, 9.58, 12.782], [-4.392, 10.426, 12.782], [-0.488, 1.972, 12.782], [9.761, 4.508, 12.782], [7.321, 7.044, 12.782], [5.368, 0.282, 12.782], [2.928, 2.818, 12.782], [0.488, 5.354, 12.782], [-1.952, 7.89, 12.782], [8.785, 1.127, 12.782], [6.345, 3.663, 12.782], [3.904, 6.199, 12.782], [1.464, 8.735, 12.782], [3.416, 8.171, 9.733], [6.833, 9.017, 9.733], [10.737, 0.564, 9.733], [8.297, 3.1, 9.733], [5.856, 5.636, 9.733], [-2.44, 9.862, 9.733], [1.464, 1.409, 9.733], [-0.976, 3.945, 9.733], [-3.416, 6.481, 9.733], [0.976, 10.707, 9.733], [4.88, 2.254, 9.733], [2.44, 4.79, 9.733], [0.0, 7.326, 9.733], [1.952, 6.763, 7.0], [5.368, 7.608, 7.0], [2.928, 10.144, 7.0], [6.833, 1.691, 7.0], [4.392, 4.227, 7.0], [-3.904, 8.453, 7.0], [0.0, 0.0, 7.0], [10.249, 2.536, 7.0], [7.809, 5.072, 7.0], [-0.488, 9.298, 7.0], [3.416, 0.845, 7.0], [0.976, 3.381, 7.0], [-1.464, 5.917, 7.0]]}, "structure_after_dft": {"cell_A": [[12.689, 0.0, 0.0], [-6.345, 10.989, 0.0], [0.0, 0.0, 29.02]], "symbols": ["Mo", "S", "S", "Mo", "S", "S", "Mo", "S", "S", "Mo", "S", "S", "Mo", "S", "S", "Mo", "S", "S", "Mo", "S", "S", "Mo", "S", "S", "Mo", "S", "S", "Mo", "S", "S", "Mo", "S", "S", "Mo", "S", "S", "Mo", "S", "S", "Mo", "S", "S", "Mo", "S", "S", "Mo", "S", "S", "Pb", "Pb", "Pb", "Pb", "Pb", "Pb", "Pb", "Pb", "Pb", "Pb", "Pb", "Pb", "Pb", "Pb", "Pb", "Pb", "Pb", "Pb", "Pb", "Pb", "Pb", "Pb", "Pb", "Pb", "Pb", "Pb", "Pb", "Pb", "Pb", "Pb", "Pb", "Pb", "Pb", "Pb", "Pb", "Pb", "Pb", "Pb", "Pb", "Pb", "Pb", "Pb", "Pb", "Pb", "Pb", "Pb", "Pb", "Pb", "Pb", "Pb", "Pb", "Pb"], "positions_A": [[7.521, 5.955, 20.397], [7.522, 7.785, 21.955], [7.517, 7.786, 18.835], [5.933, 8.7, 20.403], [5.936, 10.532, 21.961], [5.929, 10.533, 18.848], [4.347, 11.451, 20.41], [4.349, 13.286, 21.962], [4.349, 13.28, 18.849], [2.762, 14.2, 20.404], [2.762, 16.033, 21.955], [2.764, 16.028, 18.836], [10.693, 5.958, 20.397], [10.691, 7.788, 21.953], [10.692, 7.789, 18.831], [9.105, 8.702, 20.397], [9.106, 10.533, 21.954], [9.102, 10.534, 18.834], [7.52, 11.45, 20.402], [7.523, 13.284, 21.956], [7.518, 13.28, 18.838], [5.936, 14.2, 20.402], [5.935, 16.034, 21.955], [5.935, 16.029, 18.835], [13.865, 5.958, 20.396], [13.861, 7.788, 21.955], [13.864, 7.792, 18.836], [12.276, 8.705, 20.398], [12.273, 10.535, 21.956], [12.278, 10.539, 18.837], [10.689, 11.451, 20.397], [10.69, 13.283, 21.952], [10.691, 13.283, 18.831], [9.106, 14.199, 20.395], [9.106, 16.03, 21.951], [9.106, 16.031, 18.83], [17.037, 5.955, 20.396], [17.036, 7.784, 21.957], [17.034, 7.79, 18.84], [15.449, 8.703, 20.404], [15.447, 10.534, 21.963], [15.45, 10.538, 18.851], [13.861, 11.453, 20.405], [13.861, 13.286, 21.958], [13.867, 13.283, 18.842], [12.277, 14.199, 20.397], [12.278, 16.029, 21.952], [12.279, 16.029, 18.831], [-0.005, -0.007, 15.56], [3.399, 0.841, 15.567], [0.978, 3.39, 15.566], [-1.453, 5.927, 15.564], [-3.907, 8.442, 15.564], [6.825, 1.69, 15.564], [4.393, 4.225, 15.57], [1.956, 6.779, 15.566], [-0.5, 9.308, 15.564], [10.258, 2.538, 15.56], [7.823, 5.062, 15.566], [5.374, 7.598, 15.565], [2.925, 10.15, 15.559], [4.88, 9.58, 12.795], [-4.392, 10.426, 12.795], [-0.488, 1.972, 12.795], [9.761, 4.508, 12.795], [7.321, 7.044, 12.795], [5.368, 0.282, 12.795], [2.928, 2.818, 12.795], [0.488, 5.354, 12.795], [-1.952, 7.89, 12.795], [8.785, 1.127, 12.795], [6.345, 3.663, 12.795], [3.904, 6.199, 12.795], [1.464, 8.735, 12.795], [3.416, 8.171, 9.844], [6.833, 9.017, 9.844], [10.737, 0.564, 9.844], [8.297, 3.1, 9.844], [5.856, 5.636, 9.844], [-2.44, 9.862, 9.844], [1.464, 1.409, 9.844], [-0.976, 3.945, 9.844], [-3.416, 6.481, 9.844], [0.976, 10.707, 9.844], [4.88, 2.254, 9.844], [2.44, 4.79, 9.844], [0.0, 7.326, 9.844], [1.952, 6.763, 7.102], [5.368, 7.608, 7.102], [2.928, 10.144, 7.102], [6.833, 1.691, 7.102], [4.392, 4.227, 7.102], [-3.904, 8.453, 7.102], [0.0, 0.0, 7.102], [10.249, 2.536, 7.102], [7.809, 5.072, 7.102], [-0.488, 9.298, 7.102], [3.416, 0.845, 7.102], [0.976, 3.381, 7.102], [-1.464, 5.917, 7.102]]}}, {"contact_thickness": "5 planes", "contact_strains": [0.0047, 0.0047], "area_A2": 139.44, "weight": 0.5, "values": {"electron_barrier_eV": 0.236, "hole_barrier_eV": 1.841, "work_function_of_slab_underside_eV": 3.707, "vacuum_level_change_on_adding_sheet_eV": 0.772, "rigid_work_of_separation_J_per_m2": 0.48, "spacing_between_outer_planes_A": 3.181}, "largest_force_eV_per_A": 0.019, "structure_from_learned_potential": {"cell_A": [[12.689, 0.0, 0.0], [-6.345, 10.989, 0.0], [0.0, 0.0, 31.806]], "symbols": ["Mo", "S", "S", "Mo", "S", "S", "Mo", "S", "S", "Mo", "S", "S", "Mo", "S", "S", "Mo", "S", "S", "Mo", "S", "S", "Mo", "S", "S", "Mo", "S", "S", "Mo", "S", "S", "Mo", "S", "S", "Mo", "S", "S", "Mo", "S", "S", "Mo", "S", "S", "Mo", "S", "S", "Mo", "S", "S", "Pb", "Pb", "Pb", "Pb", "Pb", "Pb", "Pb", "Pb", "Pb", "Pb", "Pb", "Pb", "Pb", "Pb", "Pb", "Pb", "Pb", "Pb", "Pb", "Pb", "Pb", "Pb", "Pb", "Pb", "Pb", "Pb", "Pb", "Pb", "Pb", "Pb", "Pb", "Pb", "Pb", "Pb", "Pb", "Pb", "Pb", "Pb", "Pb", "Pb", "Pb", "Pb", "Pb", "Pb", "Pb", "Pb", "Pb", "Pb", "Pb", "Pb", "Pb", "Pb", "Pb", "Pb", "Pb", "Pb", "Pb", "Pb", "Pb", "Pb", "Pb", "Pb", "Pb", "Pb", "Pb"], "positions_A": [[10.66, 0.377, 23.242], [10.659, 2.21, 24.8], [10.663, 2.212, 21.693], [9.073, 3.127, 23.242], [9.072, 4.956, 24.803], [9.076, 4.96, 21.688], [7.486, 5.873, 23.244], [7.484, 7.704, 24.804], [7.489, 7.704, 21.688], [5.9, 8.617, 23.243], [5.899, 10.451, 24.801], [5.902, 10.45, 21.691], [13.832, 0.377, 23.243], [13.831, 2.21, 24.801], [13.834, 2.21, 21.688], [12.247, 3.126, 23.242], [12.246, 4.956, 24.802], [12.248, 4.959, 21.687], [10.659, 5.873, 23.245], [10.658, 7.704, 24.806], [10.659, 7.706, 21.691], [9.072, 8.619, 23.247], [9.071, 10.453, 24.804], [9.073, 10.45, 21.688], [17.003, 0.378, 23.244], [17.003, 2.211, 24.801], [17.003, 2.211, 21.687], [15.418, 3.125, 23.242], [15.417, 4.956, 24.801], [15.418, 4.956, 21.687], [13.831, 5.872, 23.242], [13.831, 7.704, 24.802], [13.829, 7.705, 21.687], [12.244, 8.62, 23.245], [12.244, 10.453, 24.803], [12.242, 10.453, 21.688], [20.173, 0.379, 23.242], [20.174, 2.21, 24.8], [20.176, 2.213, 21.689], [18.588, 3.127, 23.241], [18.587, 4.956, 24.801], [18.59, 4.958, 21.687], [17.002, 5.87, 23.241], [17.001, 7.703, 24.8], [17.003, 7.702, 21.688], [15.416, 8.617, 23.241], [15.416, 10.451, 24.8], [15.416, 10.452, 21.695], [-0.0, -0.036, 18.394], [3.418, 0.826, 18.371], [0.994, 3.351, 18.39], [-1.427, 5.91, 18.376], [-3.901, 8.419, 18.372], [6.855, 1.69, 18.395], [4.406, 4.218, 18.379], [1.957, 6.761, 18.38], [-0.485, 9.31, 18.379], [10.283, 2.515, 18.407], [7.841, 5.043, 18.376], [5.372, 7.586, 18.381], [2.929, 10.138, 18.414], [4.88, 9.58, 15.594], [-4.392, 10.426, 15.594], [-0.488, 1.972, 15.594], [9.761, 4.508, 15.594], [7.321, 7.044, 15.594], [5.368, 0.282, 15.594], [2.928, 2.818, 15.594], [0.488, 5.354, 15.594], [-1.952, 7.89, 15.594], [8.785, 1.127, 15.594], [6.345, 3.663, 15.594], [3.904, 6.199, 15.594], [1.464, 8.735, 15.594], [3.416, 8.171, 12.698], [6.833, 9.017, 12.698], [10.737, 0.564, 12.698], [8.297, 3.1, 12.698], [5.856, 5.636, 12.698], [-2.44, 9.862, 12.698], [1.464, 1.409, 12.698], [-0.976, 3.945, 12.698], [-3.416, 6.481, 12.698], [0.976, 10.707, 12.698], [4.88, 2.254, 12.698], [2.44, 4.79, 12.698], [0.0, 7.326, 12.698], [1.952, 6.763, 9.743], [5.368, 7.608, 9.743], [2.928, 10.144, 9.743], [6.833, 1.691, 9.743], [4.392, 4.227, 9.743], [-3.904, 8.453, 9.743], [0.0, 0.0, 9.743], [10.249, 2.536, 9.743], [7.809, 5.072, 9.743], [-0.488, 9.298, 9.743], [3.416, 0.845, 9.743], [0.976, 3.381, 9.743], [-1.464, 5.917, 9.743], [0.488, 5.354, 7.0], [3.904, 6.199, 7.0], [1.464, 8.735, 7.0], [5.368, 0.282, 7.0], [2.928, 2.818, 7.0], [7.321, 7.044, 7.0], [4.88, 9.58, 7.0], [8.785, 1.127, 7.0], [6.345, 3.663, 7.0], [-1.952, 7.89, 7.0], [-4.392, 10.426, 7.0], [-0.488, 1.972, 7.0], [9.761, 4.508, 7.0]]}, "structure_after_dft": {"cell_A": [[12.689, 0.0, 0.0], [-6.345, 10.989, 0.0], [0.0, 0.0, 31.806]], "symbols": ["Mo", "S", "S", "Mo", "S", "S", "Mo", "S", "S", "Mo", "S", "S", "Mo", "S", "S", "Mo", "S", "S", "Mo", "S", "S", "Mo", "S", "S", "Mo", "S", "S", "Mo", "S", "S", "Mo", "S", "S", "Mo", "S", "S", "Mo", "S", "S", "Mo", "S", "S", "Mo", "S", "S", "Mo", "S", "S", "Pb", "Pb", "Pb", "Pb", "Pb", "Pb", "Pb", "Pb", "Pb", "Pb", "Pb", "Pb", "Pb", "Pb", "Pb", "Pb", "Pb", "Pb", "Pb", "Pb", "Pb", "Pb", "Pb", "Pb", "Pb", "Pb", "Pb", "Pb", "Pb", "Pb", "Pb", "Pb", "Pb", "Pb", "Pb", "Pb", "Pb", "Pb", "Pb", "Pb", "Pb", "Pb", "Pb", "Pb", "Pb", "Pb", "Pb", "Pb", "Pb", "Pb", "Pb", "Pb", "Pb", "Pb", "Pb", "Pb", "Pb", "Pb", "Pb", "Pb", "Pb", "Pb", "Pb", "Pb", "Pb"], "positions_A": [[10.662, 0.379, 23.113], [10.664, 2.215, 24.665], [10.662, 2.208, 21.554], [9.076, 3.13, 23.107], [9.076, 4.964, 24.656], [9.078, 4.956, 21.537], [7.49, 5.874, 23.096], [7.491, 7.703, 24.655], [7.486, 7.705, 21.534], [5.902, 8.618, 23.103], [5.906, 10.45, 24.663], [5.898, 10.452, 21.55], [13.834, 0.378, 23.102], [13.838, 2.213, 24.655], [13.831, 2.209, 21.536], [12.25, 3.129, 23.103], [12.25, 4.962, 24.654], [12.248, 4.957, 21.534], [10.663, 5.876, 23.097], [10.66, 7.707, 24.653], [10.662, 7.707, 21.531], [9.074, 8.621, 23.096], [9.076, 10.452, 24.654], [9.072, 10.453, 21.533], [17.003, 0.381, 23.096], [17.003, 2.214, 24.65], [17.005, 2.212, 21.529], [15.419, 3.128, 23.092], [15.42, 4.958, 24.649], [15.419, 4.96, 21.527], [13.834, 5.876, 23.095], [13.83, 7.704, 24.656], [13.833, 7.71, 21.537], [12.245, 8.624, 23.099], [12.241, 10.454, 24.658], [12.249, 10.458, 21.539], [20.175, 0.382, 23.108], [20.174, 2.216, 24.66], [20.182, 2.212, 21.546], [18.59, 3.128, 23.095], [18.591, 4.959, 24.651], [18.593, 4.958, 21.53], [17.006, 5.873, 23.094], [17.005, 7.7, 24.657], [17.003, 7.708, 21.54], [15.418, 8.62, 23.106], [15.416, 10.452, 24.666], [15.419, 10.456, 21.556], [-0.007, -0.011, 18.352], [3.398, 0.845, 18.362], [0.984, 3.39, 18.358], [-1.451, 5.93, 18.359], [-3.908, 8.443, 18.357], [6.825, 1.699, 18.356], [4.395, 4.223, 18.368], [1.955, 6.776, 18.36], [-0.503, 9.312, 18.358], [10.264, 2.54, 18.351], [7.824, 5.066, 18.358], [5.368, 7.591, 18.358], [2.921, 10.152, 18.352], [4.88, 9.58, 15.633], [-4.392, 10.426, 15.633], [-0.488, 1.972, 15.633], [9.761, 4.508, 15.633], [7.321, 7.044, 15.633], [5.368, 0.282, 15.633], [2.928, 2.818, 15.633], [0.488, 5.354, 15.633], [-1.952, 7.89, 15.633], [8.785, 1.127, 15.633], [6.345, 3.663, 15.633], [3.904, 6.199, 15.633], [1.464, 8.735, 15.633], [3.416, 8.171, 12.807], [6.833, 9.017, 12.807], [10.737, 0.564, 12.807], [8.297, 3.1, 12.807], [5.856, 5.636, 12.807], [-2.44, 9.862, 12.807], [1.464, 1.409, 12.807], [-0.976, 3.945, 12.807], [-3.416, 6.481, 12.807], [0.976, 10.707, 12.807], [4.88, 2.254, 12.807], [2.44, 4.79, 12.807], [0.0, 7.326, 12.807], [1.952, 6.763, 9.928], [5.368, 7.608, 9.928], [2.928, 10.144, 9.928], [6.833, 1.691, 9.928], [4.392, 4.227, 9.928], [-3.904, 8.453, 9.928], [0.0, 0.0, 9.928], [10.249, 2.536, 9.928], [7.809, 5.072, 9.928], [-0.488, 9.298, 9.928], [3.416, 0.845, 9.928], [0.976, 3.381, 9.928], [-1.464, 5.917, 9.928], [0.488, 5.354, 7.246], [3.904, 6.199, 7.246], [1.464, 8.735, 7.246], [5.368, 0.282, 7.246], [2.928, 2.818, 7.246], [7.321, 7.044, 7.246], [4.88, 9.58, 7.246], [8.785, 1.127, 7.246], [6.345, 3.663, 7.246], [-1.952, 7.89, 7.246], [-4.392, 10.426, 7.246], [-0.488, 1.972, 7.246], [9.761, 4.508, 7.246]]}}], "run_times": ["starting structure from the learned potential PET-MAD, 2 runs (100 to 113 atoms): 37 to 38 s each on 16 vCPUs (Intel Xeon).", "r²SCAN+rVV10 relaxation in our DFT code, 2 runs (100 to 113 atoms): 299 to 329 s each on 60 vCPUs (AMD EPYC).", "r²SCAN+rVV10 single point in our DFT code, 2 runs (100 to 113 atoms): 123 to 187 s each on 60 vCPUs (AMD EPYC).", "r²SCAN+rVV10 single points on the whole and its two parts in our DFT code (100 atoms): 127 s on 60 vCPUs (AMD EPYC).", "r²SCAN+rVV10 single points on the whole and its two parts in our DFT code (113 atoms): 254 s on 60 vCPUs (AMD EPYC)."]}